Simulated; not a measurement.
{"material": "amorphous Hf₅₄Si₂₇Zr₁₉ oxide", "nominal_atomic_percent": {"Hf": 18.0, "O": 66.67, "Si": 9.0, "Zr": 6.33}, "how_its_cells_were_made": "The learned potential PET-MAD-S 1.6 cooled 6 melts of about 100 atoms (starting temperature 4300 to 4400 K) at 94 to 290 K/ps, with its pressure corrected to DFT's, to 45% of their starting temperature, and then to 300 K in a few ps. VASP, in r²SCAN+rVV10 without spin, then relaxed each glass's atoms and volume at 0 K. Springs kept the hot anions from pairing. So fast a quench leaves more disorder than a real glass has, and the composition may really crystallise or unmix.", "cell": "Number 4 of 6. One cell's values scatter about the glass's.", "atoms_in_the_cell": {"Hf": 18, "O": 66, "Si": 9, "Zr": 6}, "structure": {"method": "A learned potential's quench, last relaxed in r²SCAN+rVV10 by our DFT code.", "cubic_cell_side_angstrom": 10.76, "positions_angstrom": {"Hf": [[2.66, 9.6, 8.7], [2.65, 0.69, 1.42], [3.55, 1.97, 9.32], [3.75, 4.22, 1.65], [0.57, 8.3, 1.74], [0.76, 8.41, 5.03], [5.7, 1.69, 4.23], [6.43, 6.96, 1.3], [5.6, 10.7, 7.72], [6.05, 7.86, 8.78], [8.79, 6.86, 3.91], [6.18, 4.85, 4.54], [7.86, 9.93, 5.89], [3.54, 6.98, 3.42], [9.34, 2.11, 3.98], [7.74, 5.19, 9.34], [0.67, 4.7, 2.92], [7.6, 3.7, 1.79]], "O": [[1.97, 3.16, 9.36], [7.15, 9.56, 1.03], [9.93, 9.63, 6.1], [7.56, 1.09, 7.21], [0.99, 5.74, 7.31], [0.14, 2.11, 0.05], [2.67, 5.1, 3.18], [7.98, 5.54, 5.37], [10.14, 6.86, 5.47], [6.4, 2.33, 1.09], [4.9, 7.51, 10.6], [6.85, 5.14, 0.45], [7.28, 5.52, 2.94], [7.83, 3.74, 7.95], [1.86, 10.03, 5.51], [8.71, 3.36, 0.12], [10.18, 8.74, 3.52], [2.46, 7.48, 9.51], [4.96, 8.46, 2.78], [9.33, 6.04, 8.32], [8.51, 0.34, 4.33], [8.15, 7.68, 2.12], [9.65, 3.8, 2.88], [9.07, 1.44, 1.97], [9.78, 9.7, 1.25], [6.31, 0.09, 2.98], [3.89, 2.16, 5.19], [0.16, 1.63, 5.29], [6.74, 8.88, 7.12], [6.63, 9.8, 9.4], [4.31, 3.05, 7.8], [3.55, 5.21, 10.65], [6.24, 3.08, 5.85], [2.03, 2.22, 6.65], [1.59, 3.87, 1.27], [3.67, 2.37, 0.63], [8.8, 3.02, 5.75], [3.81, 0.24, 3.33], [0.93, 8.87, 7.87], [2.56, 0.29, 10.05], [9.25, 9.56, 8.54], [10.46, 7.8, 10.54], [4.41, 8.9, 8.2], [10.55, 3.36, 7.49], [2.24, 6.89, 5.32], [5.89, 0.19, 5.65], [0.25, 0.69, 7.79], [4.57, 10.5, 1.04], [4.96, 6.3, 4.72], [0.25, 4.95, 10.2], [7.38, 2.72, 3.63], [6.3, 5.96, 8.34], [4.8, 5.97, 2.04], [1.58, 1.58, 2.93], [1.63, 9.85, 1.3], [7.77, 8.56, 4.47], [3.12, 4.57, 6.07], [7.57, 7.34, 10.17], [8.49, 0.72, 10.37], [1.91, 8.29, 3.4], [2.49, 7.18, 1.3], [10.56, 6.38, 2.63], [5.5, 1.29, 9.3], [5.06, 3.55, 3.24], [0.67, 4.62, 5.03], [3.58, 0.41, 7.76]], "Si": [[9.33, 1.85, 0.4], [0.41, 2.05, 6.89], [1.8, 5.47, 5.93], [7.56, 2.67, 6.78], [10.47, 9.93, 7.59], [3.38, 6.82, 10.74], [0.96, 3.53, 10.53], [4.94, 10.04, 2.57], [3.45, 3.07, 6.49]], "Zr": [[6.4, 0.58, 0.18], [8.7, 9.14, 10.4], [8.36, 9.77, 2.71], [0.48, 6.59, 9.15], [2.2, 0.99, 4.72], [9.66, 5.0, 6.56]]}}, "density": {"method": "The volume that VASP's r²SCAN+rVV10 gave after the learned potential's quench.", "known_error": "It was 4% from the measured density (root mean square) in 45 oxide glasses and dense films.", "g_per_cm3": 6.76}, "thermal_conductivity": {"method": "Calculated by the harmonic theory of Allen and Feldman, in r²SCAN+rVV10 without spin, by our plane-wave PAW DFT code. That relaxed the cell's atoms again at its volume, to 0.003 eV/Å, and found its force constants by perturbation theory, at 500 eV and Γ. They were interpolated to 4×4×4 wavevectors, with the long-ranged forces of the Born charges. A mode's diffusivity sums its couplings to the others by the heat flux, and we gave that sum's delta function a Gaussian's standard deviation of 1.2 meV, which is four spacings of the lower half of the modes. The modes have Bose–Einstein statistics, and the structure is frozen at every temperature. Anharmonicity, the long free paths of sound waves, any electrons' heat and a film's interfaces are left out.", "known_error": "It usually reads low, and it failed its check on films. For about 55 bulk oxide glasses at room temperature, it gave a median 0.8 of the measured value, and 0.65 to 1.1 for eight in ten. About a quarter of those were measured as diffusivities, which we multiplied by our own heat capacities. For 19 oxide and nitride films the median was 0.8 too, but that range was 0.5 to 1.6, and it predicted the changes between one laboratory's films no better than assuming none. In–Zn and In–Ga–Zn oxides read 0.45 to 0.75, and no oxide of Hf or Zr could be checked. Other temperatures are nearly unchecked, and the cold values can be much lower still, as Si₃N₄'s was at 100 K.", "cautions": ["Some of these results are doubtful; see the notes after them."], "at_300_k_w_per_m_k": 0.758, "along_x_y_and_z_at_300_k_w_per_m_k": [0.747, 0.788, 0.74], "by_temperature_w_per_m_k": {"100 K": 0.372, "150 K": 0.514, "200 K": 0.621, "250 K": 0.7, "300 K": 0.758, "400 K": 0.833, "500 K": 0.876, "600 K": 0.903}, "notes_on_the_results": {"cautions": ["In this cell, some interpolated modes away from Γ are imaginary, and are left out."]}}, "dielectric_response": {"method": "Perturbation theory in r²SCAN+rVV10 by our DFT code, on a shifted 2×2×2 mesh, with the ions' part from the harmonic modes at Γ. One soft mode can dominate that part in a cell.", "known_error": "These weren't themselves checked against measurements. In 356 oxide cells both constants were a median 2% above those of a method in VASP, whose static constant erred by about 25% against measured oxides. That one was 1.6 to 1.8 times too high for five of nine films with much La or Zr, and only 0.4 to 0.6 of the four highest measured constants, those of Nb₂O₅, SrTa₂O₆, LaLuO₃ and a bismuth borate.", "electronic_dielectric_constant": 3.81, "static_dielectric_constant": 16.1, "mean_born_charges_e": {"Hf": 4.85, "O": -2.25, "Si": 3.52, "Zr": 4.9}}, "notes_on_the_results": {"remarks": ["1 of the 6 melts showed Bragg peaks at first, and ended amorphous only when cooled again, faster."]}, "run_times": ["r²SCAN+rVV10 relaxation, perturbation theory with a field and Allen–Feldman sums in our DFT code (99 atoms): 739 s on 16 vCPUs (AMD EPYC)."]}